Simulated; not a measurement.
{"formula": "Fr2RbYCl6", "space_group": "Fm-3m", "property": "spin–orbit splittings at the band edges", "method": {"name": "r²SCAN with spin–orbit coupling", "program": "dft", "known_error": "In our tests on 11 semiconductors with no atom heavier than tellurium, r²SCAN's split-off energies were typically 5% under the measured ones (in Carrier and Wei, arXiv:cond-mat/0403409), while its gaps are usually too narrow, and its spin splittings have had only one test against measurement (Sakano et al., arXiv:1205.3005)."}, "notes": ["The bands, and so the gap, were made self-consistent with spin–orbit coupling, with no atom moved.", "The crystal has an inversion, which with time reversal keeps every level twofold, so no band's spins are split.", "The remaining notes are on the crystal's structure and ground state.", "Nearly all the compounds of Fr from which the hull is built are copies of like elements' compounds, so a missing competing phase is likelier than usual.", "The gap of a halide in r²SCAN+rVV10 is typically 25 to 35% too narrow, by our tests."], "values": {"r²SCAN_gap_without_the_coupling_eV": 5.62, "r²SCAN_gap_with_the_coupling_eV": 5.6, "valence_top_at": "Γ", "conduction_bottom_at": "Γ", "valence_spin_splitting_meV": 0, "valence_spin_splitting_coefficient_α_eV_Å": 0, "conduction_spin_splitting_meV": 0, "conduction_spin_splitting_coefficient_α_eV_Å": 0}, "structure": {"cell": {"a": 11.333}, "sites": [["Fr", "8c", 0.25, 0.25, 0.25], ["Rb", "4a", 0, 0, 0], ["Y", "4b", 0.5, 0.5, 0.5], ["Cl", "24e", 0.2692, 0, 0]], "relaxed_in": "r²SCAN+rVV10", "starting_structure": "a guess, made by putting other elements into another crystal's structure, with its cell estimated from like compounds, by learned potentials and a fit to DFT's volumes"}, "ground_state": {"method": "r²SCAN+rVV10", "program": "dft", "energy_above_hull_meV_per_atom": 20, "magnetic_order": "none"}, "notes_on_the_results": {"notes": ["Without the coupling, the valence edge at Γ is a threefold level. With it, the second pair of levels there lies under 1 meV lower than the first, and the third 62 meV lower. The closest fit to one threefold level has a split-off energy of 62 meV. That doesn't count as a value, since without the coupling another level lies only 188 meV beyond it, and may be among those pairs.", "Without the coupling, the conduction edge isn't a threefold level that lies clear of the other bands, so it gets no split-off energy."]}, "run_times": {"this_property": ["r²SCAN single point, 2 runs (10 atoms): 7 s (3×3×3 k-mesh) and 10 s (5×5×5 k-mesh) on 4 vCPUs (Intel Xeon).", "r²SCAN single point with band energies, 2 runs (10 atoms, 3×3×3 k-mesh): 7 s (bands at 2 k-points) and 14 s (bands at 22 k-points) on 4 vCPUs (Intel Xeon).", "r²SCAN+SOC single point with band energies (10 atoms, 3×3×3 k-mesh, with a search for the band edges over many further k-points): 74 s on 16 vCPUs (Intel Xeon).", "Together these used 22 vCPU-minutes."]}}